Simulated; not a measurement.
{"formula": "C16H8F2N2O2", "space_group": "P2_1/c", "property": "refractive index and optical absorption", "method": {"name": "r²SCAN+rVV10 by independent particles, moved to HSE06's gap, without excitons, local fields, phonons or spin–orbit coupling", "program": "dft", "known_error": "In our tests on three crystals of molecules or rare-gas atoms the refractive index was 6 to 9% too high, partly because their relaxed cells are denser than the measured ones."}, "notes": ["Local fields, which are strong in a molecule or a molecular ion, would lower the index most along its bonds, and can halve the birefringence, though they hardly changed a carbonate's.", "The onsets rest on HSE06's gap, which is too narrow in such crystals, and leave out excitons, which lower a real edge and so take back much of that error, or reverse it. In our two tests, that gap lay 0.3 and 0.4 eV above the measured edge of absorption.", "Coordinates of k are in the reciprocal axes of the conventional cell."], "caution": "Some of these results are doubtful; see the notes after them.", "structure": {"cell": {"a": 7.912, "b": 6.022, "c": 12.109, "beta": 94.18}, "sites": [["C", "4e", 0.0493, 0.0927, 0.0076], ["C", "4e", 0.0996, 0.1975, 0.1158], ["C", "4e", 0.1979, 0.1089, 0.5883], ["C", "4e", 0.2026, 0.1051, 0.4723], ["C", "4e", 0.2767, 0.5561, 0.1542], ["C", "4e", 0.2851, 0.5633, 0.9191], ["C", "4e", 0.3581, 0.7204, 0.0995], ["C", "4e", 0.3638, 0.7275, 0.9848], ["H", "4e", 0.0817, 0.2037, 0.8433], ["H", "4e", 0.2733, 0.5562, 0.2434], ["H", "4e", 0.2883, 0.5654, 0.8299], ["H", "4e", 0.4306, 0.6383, 0.4474], ["O", "4e", 0.0616, 0.1278, 0.2067], ["N", "4e", 0.117, 0.2133, 0.9259], ["F", "4e", 0.4384, 0.6156, 0.66]], "relaxed_in": "r²SCAN+rVV10", "starting_structure": "a measured one from the Crystallography Open Database"}, "values": {"refractive_index_at_long_wavelengths": 2.14, "electronic_permittivity": 4.61, "refractive_index_at_589_nm": 1.22, "refractive_index_at_589_nm_by_polarisation": {"at 45° from c": 0.64, "along b": 0.99, "at 41° from a": 2.04}, "birefringence_at_long_wavelengths": 0.476, "birefringence_at_589_nm": 1.4, "abbe_number": null, "onset_of_direct_absorption_at_1_per_μm_eV": 1.56, "onset_above_band_gap_eV": 0.1, "onset_of_direct_absorption_at_10_per_μm_eV": 1.57, "direct_absorption_at_589_nm_per_μm": 0.42, "efficiency_of_an_ideal_solar_cell_0.5_μm_thick_by_direct_absorption_percent": 23.7}, "ground_state": {"method": "r²SCAN+rVV10", "program": "dft", "energy_above_hull_meV_per_atom": 291, "magnetic_order": "none"}, "notes_on_the_results": {"notes": ["Every transition is moved up by 0.54 eV, which makes the least direct gap 1.56 eV, as in HSE06. The band gap in HSE06 is 1.46 eV, and without phonons nothing is absorbed between the two.", "The transition across r²SCAN+rVV10's least direct gap, at the zone-boundary point k = (0, 0.5, 0.5), is weak: its Kane energy 2|p|²/m is 0.18 eV, as a mean over polarisations. Several states lie at each end, and the Kane energy is summed over those at one end. The first transition at that point whose mean Kane energy is 1 eV or more lies 2.28 eV higher. But absorption is strong just above that gap, so the transition across the least direct gap doesn't describe the edge.", "The polarisations' onsets lie close together: their spread, from where one reaches 1 per μm to where all do, is 0.01 eV.", "Up to 9 eV, the mean ε₂, smoothed by 0.1 eV, has 6 peaks, of which the lowest in energy and the most prominent are 6.8 at 1.7 eV, 4.0 at 3.9 eV, 2.1 at 5.4 eV and 3.1 at 6.8 eV.", "Light of 589 nm lies above the direct gap, so the index there is the real part of a complex one, which we haven't tested and which can change fast with the wavelength. The mean index rises by 0.3776 from 656 to 486 nm, for an Abbe number of 0.7, which doesn't count, since the crystal absorbs at or near those wavelengths.", "The mean indices, the absorption, its onsets and the efficiency are from n and k averaged over the three principal polarisations, whose permittivities are the eigenvalues of the complex tensor. The electronic permittivity is the mean of those eigenvalues in the static limit, and so needn't be the mean index squared. At 589 nm the three polarisations have indices of 0.64, 0.99 and 2.04, and coefficients 4πk/λ of 0.01, 1.2 and under 0.01 per μm. Where the polarisations differ much, a real film or powder can be far from their mean, depending on its grains' size and orientation.", "Sunlight (AM1.5G) offers 30.4 mA/cm² above the band gap of 1.46 eV, of which a film 500 nm thick on a mirror, with no reflection at its front, absorbs 22.3 by direct transitions. With only the radiative loss of a perfect absorber with that gap, a film's efficiency would be 23.7%.", "At photon energies where a polarisation has a negative ε₁ and an ε₂ under 0.05, it reflects light and hardly absorbs it, so its k counts as zero in the absorption, the onsets and the efficiency.", "The remaining notes are on the crystal's structure and ground state.", "Its volume ends 6% smaller than in the measured structure from which it began. The calculation leaves out thermal and zero-point expansion.", "In our tests on crystals of molecules, so narrow a gap in r²SCAN+rVV10 was typically 25 to 40% narrower than HSE06's, which may itself be too narrow."]}, "run_times": {"this_property": ["HSE06 single point with band energies (60 atoms, 32 k-points, bands at 5 k-points): 45 s on 32 vCPUs (Intel Xeon).", "r²SCAN+rVV10 single point with independent-particle optics (60 atoms, 60 k-points, 30-point k-mesh for the optics, 250 bands, k·p interpolation between the k-points): 59 s on 16 vCPUs (Intel Xeon).", "r²SCAN+rVV10 single point with independent-particle optics (60 atoms, 60 k-points, 1 k-point for the optics, 72 empty bands): 34 s on 16 vCPUs (Intel Xeon).", "Together these used 49 vCPU-minutes."]}}